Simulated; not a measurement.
{"formula": "In3GaO6", "space_group": "R-3", "property": "band gap under pressure", "method": {"name": "r²SCAN, from cells of slightly less and more volume with the shape and atoms relaxed, at 0 K", "program": "dft", "known_error": "In our tests of r²SCAN on nine mostly stiff crystals without moments, the gap's dE/d ln V was on average 1.0 eV from the measured one and its dE/dP 7 meV per GPa, though a soft crystal's error per GPa can be many times that."}, "notes": ["The remaining notes are on the crystal's structure and ground state.", "The gap of an oxide of Zn, Cd, In or tetravalent Sn in r²SCAN is often half the real one."], "structure": {"cell": {"a": 8.94, "c": 10.577}, "sites": [["In", "18f", 0.0426, 0.2667, 0.2067], ["Ga", "3a", 0, 0, 0], ["Ga", "3b", 0, 0, 0.5], ["O", "18f", 0.0241, 0.2036, 0.4026], ["O", "18f", 0.0267, 0.185, 0.883]], "relaxed_in": "r²SCAN", "starting_structure": "a calculated one from the Alexandria database"}, "values": {"gap_slope_with_pressure_meV_per_GPa": 40.3, "gap_slope_with_log_volume_eV": -7.16, "least_direct_gap_slope_with_log_volume_eV": -6.5, "hydrostatic_bulk_modulus_GPa": 177}, "ground_state": {"method": "r²SCAN", "program": "dft", "energy_above_hull_meV_per_atom": 20, "band_gap_eV": 2.03, "magnetic_order": "none"}, "notes_on_the_results": {"notes": ["With 2% less and more volume (steps of 0.02 in ln V), and the shape and atoms relaxed, the pressure changes by +3.71 and −3.39 GPa, which is a bulk modulus of 177 GPa. Each 1% of volume changes a by 0.30% and c by 0.40%.", "The r²SCAN gap changes by +145 meV when squeezed and by −141 meV when stretched, so dE/d ln V is −7.16 eV and dE/dP is 40.3 meV per GPa.", "The least direct gap changes by +131 meV when squeezed and by −130 meV when stretched, so its dE/d ln V is −6.50 eV and its dE/dP is 36.7 meV per GPa."]}, "run_times": {"this_property": ["r²SCAN relaxation in a fixed cell, 5 runs (20 atoms, 196 k-points): from 13 s (2 steps) to 26 s (4 steps) on 16 vCPUs, summing to 98 s.", "r²SCAN single point with band energies, 3 runs (20 atoms, 54 k-points, bands at 40 k-points): 5 to 6 s each on 16 vCPUs (AMD EPYC), summing to 17 s.", "Together these used 31 vCPU-minutes."]}}